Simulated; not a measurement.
{"title": "The residual resistivity of CuAl2 (θ phase) with Zn on sites of Al, 11.9 for each 100 of all its sites, which is 18% of its Al sites", "composition, at.%": {"Cu": 33.3, "Al": 54.8, "Zn": 11.9}, "the perfect crystal": "CuAl2 (θ phase), I4/mcm (140)", "series": ["The residual resistivity of CuAl2 (θ phase) with Zn on sites of Al", "The residual resistivity of CuAl2 (θ phase) with defects, about 12 for each 100 of all the crystal's sites", "The residual resistivity of aluminides with Zn on sites of Al, about 12 for each 100 of all the crystal's sites"], "method": "The Kubo–Greenwood formula, summed by our own script on the levels and velocities of plane-wave PAW DFT in VASP 6.6.1, in r²SCAN, PBEsol and LDA, all on structures that PBEsol relaxed at 400 eV on 2×2×2 k-points. Each method has one self-consistent run on each cell, on 8 other inequivalent k-points, at 400 eV, with a Gaussian smearing of 0.1 eV and the PBE PAW datasets Al, Cu and Zn. The runs have no spin, and no moments were tried. A periodic cell conducts perfectly by itself, so each one's conductivity, as a mean over directions, was summed with an added scattering rate η of 0.1 to 0.5 eV (a Lorentzian's half width), and fitted to 1/(ρ + aη) + cη. The result is the cells' mean ρ, and the extrapolation is our own. The atoms are at rest, so it leaves out phonons, as well as grain boundaries, surfaces, spin–orbit coupling and localisation beyond the cell.", "structures found by": "Three supercells of different shapes each had 70 Cu and 140 Al sites. In each, 25 random Al atoms were replaced by Zn. Each cell was shaken and relaxed on the learned potential PET-MAD, and PBEsol then relaxed its atoms and its cell. The disorder is frozen in, and wasn't annealed. We didn't calculate whether the crystal would hold so much, or would hold it in this form, so a real film may instead have other defects, clusters or a second phase.", "our tests": "We compared about 680 of our results with about 3 defects for each 100 sites, in PBEsol, with the dilute limit by another method and program, which they needn't match exactly. In hosts with ample carriers, about 530 defects with no spin gave a median of 0.99 times that limit, with four fifths between 0.78 and 1.22 times, and all between 0.3 and 2.5. Another 70 weak scatterers, whose limit is under 5 µΩ·cm, gave 0.8 to 2.3 times, and 34 that were run with spin 0.2 to 1.9. In semimetals and other hosts with few carriers, 46 gave 0.1 to 3.3 times. That leaves out the cases that we call unresolved and ten whose guests lay in another place, and no larger amount was compared. The functionals share these errors, so their spread is no bound on them.", "lab check": "This method narrowly passed its lab check on crystals. r²SCAN (or PBEsol, for three with moments) was off by a factor of 1.32 on average, where our limit for passing is 1.35, against the measured residual resistivities of 21 crystals with 2 to 26% of vacancies or solutes. It gave 0.6 to 1.3 times the measured value, but 3.5 times for one nitride whose perfect crystal is unstable. It put in the right order all ten pairs that differ only in amount, and whose measured values differ by over 20%. None had interstitials or exchanged atoms, and none was of NiAl, TiN, Ru, Mo, Rh or Ir.", "doubts": ["The perfect crystal should give zero, but gives 0.77 µΩ·cm in r²SCAN, 0.72 µΩ·cm in PBEsol and 0.66 µΩ·cm in LDA, as the fit can take low transitions between a crystal's own bands for scattering. This value may be too high by about as much."], "results": {"r²SCAN": {"the residual resistivity, in µΩ·cm": 6.6, "the same from each cell alone, µΩ·cm": [5.8, 6.7, 7.3], "the same from η of 0.2 to 0.6 eV, µΩ·cm": 7.3, "the same for the perfect crystal, which should give zero, µΩ·cm": 0.8, "states at the Fermi level, per eV and atom": 0.35, "the perfect crystal's states there": 0.29}, "PBEsol": {"the residual resistivity, in µΩ·cm": 6.1, "the same from each cell alone, µΩ·cm": [5.3, 6.2, 6.8], "the same from η of 0.2 to 0.6 eV, µΩ·cm": 6.8, "the same for the perfect crystal, which should give zero, µΩ·cm": 0.7, "states at the Fermi level, per eV and atom": 0.37, "the perfect crystal's states there": 0.31}, "LDA": {"the residual resistivity, in µΩ·cm": 6.0, "the same from each cell alone, µΩ·cm": [5.2, 6.0, 6.7], "the same from η of 0.2 to 0.6 eV, µΩ·cm": 6.7, "the same for the perfect crystal, which should give zero, µΩ·cm": 0.7, "states at the Fermi level, per eV and atom": 0.37, "the perfect crystal's states there": 0.31}}, "the methods' range, as % of their mean": 10, "the resistivity over the number of defects for each 100 of all the sites, µΩ·cm": {"r²SCAN": 0.55, "PBEsol": 0.51, "LDA": 0.5}, "each element's rough share of the states at the Fermi level within the atoms' spheres, in r²SCAN, %": {"Cu": 52, "Al": 35, "Zn": 13}, "the relaxed cells, in PBEsol": {"density, g/cm³": 5.07, "the perfect crystal's density, g/cm³": 4.49, "swelling over the perfect crystal with as many sites, % by volume (unsure by 0.5 points or more)": -1.1, "the largest principal strain of any cell against the perfect crystal, at equal volumes, % (unsure by up to 2 points)": 2.9, "rms move of the atoms from their sites, Å": 0.03, "shortest and typical distance from an atom of the first element to the nearest of the second, Å": {"Zn–Zn": [2.67, 2.99], "Zn–Cu": [2.52, 2.55], "Zn–Al": [2.64, 2.68], "Cu–Cu": [2.35, 2.37], "Cu–Al": [2.51, 2.53], "Al–Al": [2.69, 2.7]}}, "the first cell": {"vectors, Å": [[-12.061, -5.894, 4.659], [-6.073, 11.914, -4.606], [-3.018, -9.123, -12.006]], "atoms, Å": [["Al", -17.16, -2.11, -9.56], ["Al", -16.03, -6.95, -7.26], ["Al", -16.05, -5.1, -9.61], ["Al", -17.19, -3.95, -7.23], ["Al", -14.19, 0.79, -11.88], ["Al", -13.04, -4.03, -9.59], ["Al", -13.04, -2.19, -11.92], ["Al", -14.17, -1.02, -9.55], ["Al", -10.07, -1.12, -11.92], ["Al", -10.0, 0.74, -14.26], ["Al", -11.14, 1.92, -11.91], ["Al", -13.04, -9.96, -4.93], ["Al", -13.01, -8.13, -7.25], ["Al", -14.13, -6.94, -4.89], ["Al", -10.01, -7.02, -7.26], ["Al", -10.02, -5.16, -9.59], ["Al", -11.14, -4.0, -7.22], ["Al", -8.12, 0.77, -11.87], ["Al", -7.01, -4.03, -9.59], ["Al", -7.03, -2.17, -11.94], ["Al", -8.12, -1.07, -9.55], ["Al", -8.1, -5.12, -7.19], ["Al", -13.05, 1.97, -9.52], ["Al", -6.99, -8.1, -7.24], ["Al", -8.09, -6.96, -4.86], ["Al", -5.08, -2.15, -9.53], ["Al", -3.99, -5.17, -9.56], ["Al", -5.08, -4.02, -7.2], ["Al", -11.11, -8.07, -4.85], ["Al", -16.08, -0.99, -7.18], ["Al", -16.11, 0.86, -9.53], ["Al", -17.18, 2.0, -7.12], ["Al", -14.15, 0.89, -7.11], ["Al", -13.05, -2.1, -7.14], ["Al", -11.11, 3.85, -9.47], ["Al", -10.05, 0.81, -9.49], ["Al", -11.14, 1.99, -7.13], ["Al", -2.07, -5.15, -7.17], ["Al", -7.03, 1.93, -9.5], ["Al", -8.11, 4.91, -9.48], ["Al", -10.01, -6.93, -2.5], ["Al", -10.02, -5.07, -4.83], ["Al", -11.12, -3.93, -2.47], ["Al", -8.15, 0.81, -7.11], ["Al", -7.01, -3.99, -4.83], ["Al", -7.02, -2.15, -7.16], ["Al", -8.11, -1.0, -4.79], ["Al", -17.16, -2.08, -4.78], ["Al", -4.0, -1.02, -7.17], ["Al", -16.07, -5.05, -4.82], ["Al", -5.08, -2.1, -4.77], ["Al", -10.04, 4.95, -7.08], ["Al", -3.96, -5.1, -4.82], ["Al", -5.06, -3.95, -2.45], ["Al", -14.12, -5.03, -2.47], ["Al", -13.04, -8.03, -2.49], ["Al", -2.07, -1.0, -4.78], ["Al", -17.19, 3.89, -4.71], ["Al", -16.06, -0.96, -2.41], ["Al", -16.03, 0.88, -4.75], ["Al", -17.16, 2.04, -2.39], ["Al", -8.09, -5.05, -2.44], ["Al", -13.02, 2.06, -4.76], ["Al", -13.06, 3.89, -7.08], ["Al", -14.15, 5.01, -4.71], ["Al", -14.13, 0.94, -2.37], ["Al", -13.02, -3.91, -0.08], ["Al", -13.03, -2.03, -2.44], ["Al", -14.14, -0.92, -0.04], ["Al", -10.02, -0.94, -2.44], ["Al", -10.02, 0.9, -4.74], ["Al", -11.14, 2.07, -2.38], ["Al", -8.12, 6.84, -7.05], ["Al", -6.99, 2.01, -4.74], ["Al", -6.99, 3.84, -7.07], ["Al", -8.11, 4.98, -4.7], ["Al", -11.1, -2.0, 0.0], ["Al", -16.08, 5.02, -2.32], ["Al", -10.01, -5.02, -0.06], ["Al", -11.12, -3.88, 2.31], ["Al", -6.97, -3.88, -0.07], ["Al", -6.99, -2.06, -2.4], ["Al", -8.1, -0.93, -0.03], ["Al", -3.98, -0.97, -2.39], ["Al", -4.0, 0.9, -4.75], ["Al", -5.1, 2.03, -2.36], ["Al", -2.06, 0.93, -2.31], ["Al", -6.99, 8.0, -4.67], ["Al", -7.02, 9.83, -7.0], ["Al", -2.06, -0.91, -0.02], ["Al", -14.15, 6.92, -2.26], ["Al", -13.03, 2.1, 0.0], ["Al", -13.06, 3.96, -2.31], ["Al", -10.06, 5.0, -2.34], ["Al", -10.03, 6.88, -4.66], ["Al", -11.13, 8.04, -2.3], ["Al", -10.03, 0.96, 0.02], ["Al", -14.14, -7.0, -9.63], ["Al", -8.12, 6.89, -2.29], ["Al", -7.02, 2.05, -0.03], ["Al", -11.12, -4.1, -11.99], ["Al", -4.03, 5.01, -2.36], ["Al", -16.07, 0.98, 0.02], ["Al", -11.13, -8.17, -9.6], ["Al", -10.03, -11.14, -9.62], ["Al", -8.11, -5.17, -11.96], ["Al", -6.98, -10.0, -9.69], ["Al", -8.09, -7.05, -9.64], ["Al", -17.17, -8.11, -9.61], ["Al", -13.04, -1.98, 2.36], ["Al", -5.1, -4.06, -11.95], ["Al", -14.17, -11.11, -7.29], ["Al", -19.08, -4.03, -9.63], ["Al", -19.09, -2.2, -11.92], ["Al", -20.22, -1.06, -9.53], ["Cu", -18.1, -6.03, -8.43], ["Cu", -6.05, -0.12, -10.71], ["Cu", -15.09, -3.07, -10.75], ["Cu", -15.11, -3.05, -8.38], ["Cu", -12.11, -0.14, -13.09], ["Cu", -12.11, -0.1, -10.71], ["Cu", -15.1, -9.01, -6.08], ["Cu", -15.07, -9.0, -3.7], ["Cu", -12.08, -6.08, -8.42], ["Cu", -12.05, -6.06, -6.05], ["Cu", -9.07, -3.12, -10.76], ["Cu", -9.05, -3.12, -8.38], ["Cu", -9.05, -9.03, -6.07], ["Cu", -15.11, 2.91, -8.3], ["Cu", -6.07, -6.06, -8.41], ["Cu", -6.03, -6.04, -6.03], ["Cu", -18.15, -0.05, -8.34], ["Cu", -18.1, -0.04, -5.96], ["Cu", -15.15, -3.02, -6.01], ["Cu", -15.09, -3.0, -3.63], ["Cu", -12.14, -0.05, -8.34], ["Cu", -12.08, -0.01, -5.96], ["Cu", -9.1, 2.83, -10.67], ["Cu", -9.06, 2.88, -8.29], ["Cu", -12.08, -6.0, -3.67], ["Cu", -12.06, -5.98, -1.28], ["Cu", -9.07, -3.06, -6.0], ["Cu", -9.05, -3.02, -3.62], ["Cu", -6.08, -0.11, -8.33], ["Cu", -6.06, -0.08, -5.95], ["Cu", -6.03, -6.01, -3.65], ["Cu", -12.1, 5.96, -5.88], ["Cu", -3.04, -3.06, -5.99], ["Cu", -3.02, -3.03, -3.61], ["Cu", -6.05, 5.87, -8.25], ["Cu", -6.06, 5.92, -5.87], ["Cu", -15.12, 2.95, -5.92], ["Cu", -15.1, 2.97, -3.54], ["Cu", -15.06, -2.98, -1.25], ["Cu", -3.01, 2.94, -3.53], ["Cu", -12.08, 0.02, -3.58], ["Cu", -12.07, 0.01, -1.2], ["Cu", -9.05, 2.91, -5.92], ["Cu", -9.07, 2.95, -3.54], ["Cu", -12.08, -5.95, 1.1], ["Cu", -12.05, -5.92, 3.48], ["Cu", -9.07, -2.98, -1.24], ["Cu", -9.03, -2.98, 1.14], ["Cu", -6.03, -0.03, -3.57], ["Cu", -6.04, -0.02, -1.19], ["Cu", -9.06, 8.91, -5.84], ["Cu", -9.04, 8.95, -3.46], ["Cu", -15.1, 2.98, -1.17], ["Cu", -18.08, -6.1, -10.8], ["Cu", -12.12, 6.0, -3.49], ["Cu", -12.07, 6.01, -1.12], ["Cu", -12.11, 0.06, 1.18], ["Cu", -15.1, -9.03, -8.45], ["Cu", -9.09, 2.98, -1.16], ["Cu", -12.06, -6.12, -10.79], ["Cu", -6.08, 5.96, -3.5], ["Cu", -9.07, -3.15, -13.13], ["Cu", -12.12, -12.07, -8.49], ["Cu", -12.12, -12.03, -6.11], ["Cu", -9.1, -9.1, -10.83], ["Cu", -9.03, -9.08, -8.45], ["Cu", -3.05, 3.01, -1.15], ["Cu", -6.05, -6.08, -10.78], ["Cu", -9.08, 2.79, -15.42], ["Cu", -9.07, 2.78, -13.05], ["Zn", -5.06, -8.13, -9.61], ["Zn", -14.12, -5.08, -7.2], ["Zn", -11.14, -2.15, -9.52], ["Zn", -3.98, -7.04, -7.27], ["Zn", -13.06, -3.97, -4.88], ["Zn", -14.1, -1.0, -4.79], ["Zn", -10.08, -1.05, -7.2], ["Zn", -7.06, 3.82, -11.83], ["Zn", -11.13, -2.07, -4.79], ["Zn", -5.1, 1.96, -7.12], ["Zn", -19.1, 2.02, -4.76], ["Zn", -11.12, 3.93, -4.7], ["Zn", -8.09, 0.93, -2.36], ["Zn", -5.09, 3.88, -4.68], ["Zn", -17.14, -4.06, -11.97], ["Zn", -5.04, -2.02, 0.0], ["Zn", -14.14, -5.15, -11.94], ["Zn", -13.05, -10.03, -9.66], ["Zn", -7.02, 3.9, -2.33], ["Zn", -17.13, 3.96, 0.06], ["Zn", -8.09, -1.12, -14.31], ["Zn", -16.13, -1.07, -11.94], ["Zn", -11.12, -10.01, -7.31], ["Zn", -3.99, 0.96, 0.03], ["Zn", -4.02, -7.09, -11.98]]}, "run_times": ["relaxations with the learned potential PET-MAD, and not DFT, 4 runs (210 atoms): 25 to 43 s each on 4 vCPUs (AMD EPYC, Intel Xeon).", "PBEsol relaxation, in VASP, 6 runs (210 atoms): 405 to 4,069 s each on 32 vCPUs (AMD EPYC, Intel Xeon).", "r²SCAN single point with optical matrix elements, in VASP, 6 runs (210 atoms): 1,344 to 4,698 s each on 32 vCPUs (AMD EPYC, Intel Xeon).", "PBEsol single point with optical matrix elements, in VASP, 6 runs (210 atoms): 1,406 to 3,142 s each on 32 vCPUs (AMD EPYC, Intel Xeon).", "LDA single point with optical matrix elements, in VASP, 6 runs (210 atoms): 1,293 to 2,027 s each on 32 vCPUs (AMD EPYC, Intel Xeon)."]}